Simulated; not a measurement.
{"formula": "BaAgAu4In2", "space_group": "R-3m", "property": "relaxed structure and formation energy", "method": {"name": "r²SCAN", "program": "dft", "known_error": "On alloys and other crystals with few anions or none in our tests, it missed measured formation enthalpies by 0.05 eV per atom and volumes by 1.5% on average. Its competing phases and elements may have used any of our builds. Put on one zero, their energies agreed within 0.13 meV per atom in nine of ten, but about one magnetic run in fifty ended in another state."}, "notes": ["A learned potential took the relaxation's first steps, and DFT finished it. No distortion of lower symmetry was looked for, except any that an order of spins or orbitals brings, so the crystal may be unstable against one.", "The values with spin–orbit coupling rest on a further run, with no atom moved. All the others leave it out.", "The hull is built from a list of measured and predicted phases of these elements, in the same method. Most of those were relaxed by a learned potential and then loosely by DFT, which in a few left the potential's cell as it was.", "In our tests the cohesive energies of 22 transition metals missed by 0.4 eV per atom on average, and a compound carries its elements' errors in proportion.", "The states at the Fermi level are averaged over about 0.1 eV.", "A label such as Au1 counts that element's sites, in the structure's order.", "The formation energy is relative to bcc Ba, fcc Ag, fcc Au and tetragonal In.", "Our list of phases has no other structure of this formula, so none was compared."], "values": {"formation_energy_eV_per_atom": -0.395, "energy_above_hull_meV_per_atom": 79, "cohesive_energy_eV_per_atom": 3.32, "band_gap_eV": 0.0, "states_at_fermi_level_per_eV_per_atom": 0.39, "unenhanced_sommerfeld_coefficient_mJ_per_K2_per_mol_of_atoms": 0.91, "density_g_per_cm3": 11.26, "volume_Å3_per_atom": 23.28, "magnetic_order": "none", "formation_energy_with_spin_orbit_eV_per_atom": -0.386, "band_gap_with_spin_orbit_eV": 0.0, "states_at_fermi_level_with_spin_orbit_per_eV_per_atom": 0.38, "dimensions_of_bonding": 3, "is_polar": false, "nearest_neighbours_Å": {"Au–In": 2.81, "Ag–Au": 2.84, "Ba–Au": 3.4}, "neighbours": {"Ba": "6 Au at 3.40 Å and 6 In at 3.93 Å", "Ag": "8 Au (6 at 2.84 and 2 at 2.85 Å) [cube]", "Au1": "3 Ag at 2.84 Å, 4 In (1 at 2.94 and 3 at 2.95 Å) and 6 Au (3 at 3.23 and 3 at 3.34 Å)", "Au2": "3 In at 2.81 Å, 1 Ag at 2.85 Å, 3 Au at 3.34 Å and 3 Ba at 3.40 Å", "In": "7 Au (3 at 2.81, 1 at 2.94 and 3 at 2.95 Å), 3 Ag at 3.40 Å and 3 Ba at 3.93 Å"}, "lowest_mixture_of_other_formulas": [{"formula": "BaAu5In2", "space_group": "Pnma", "share_of_atoms": 0.429, "formation_energy_eV_per_atom": -0.493, "structure_is_by_analogy": true}, {"formula": "BaAu3In3", "space_group": "Pmmn", "share_of_atoms": 0.333, "formation_energy_eV_per_atom": -0.584, "structure_is_by_analogy": true}, {"formula": "Ag3Au", "space_group": "Pm-3m", "share_of_atoms": 0.167, "formation_energy_eV_per_atom": -0.059, "structure_is_from": "the Materials Project"}, {"formula": "BaAu2", "space_group": "P6/mmm", "share_of_atoms": 0.071, "formation_energy_eV_per_atom": -0.816, "structure_is_from": "the Materials Project"}], "energy_above_that_mixture_meV_per_atom": 79}, "structure": {"cell": {"a": 4.677, "c": 29.505}, "sites": [["Ba", "3a", 0, 0, 0], ["Ag", "3b", 0, 0, 0.5], ["Au", "6c", 0, 0, 0.1368], ["Au", "6c", 0, 0, 0.4033], ["In", "6c", 0, 0, 0.2365]], "relaxed_in": "r²SCAN", "before_relaxation": {"source": "a calculated one from the Alexandria database", "space_group": "R-3m", "cell": {"a": 4.722, "c": 29.73}, "sites": [["Ba", "3a", 0, 0, 0], ["Ag", "3b", 0, 0, 0.5], ["Au", "6c", 0, 0, 0.1335], ["Au", "6c", 0, 0, 0.4023], ["In", "6c", 0, 0, 0.2361]]}}, "notes_on_the_results": {"notes": ["No lower state came from starting with parallel spins."]}, "run_times": {"relaxation_and_ground_state": ["The learned potential PET-MAD, first guess at the structure, which DFT may not use (8 atoms): 10 s on 4 vCPUs (AMD EPYC).", "r²SCAN single point, 5 runs (8 atoms): from 9 s (50 k-points, spin-polarised) to 24 s (578 k-points) on 4 vCPUs, summing to 78 s.", "r²SCAN relaxation (8 atoms, 256 k-points, 6 steps): 11 s on 16 vCPUs (AMD EPYC).", "r²SCAN single point with band energies (8 atoms, 338 k-points, bands at 154 k-points): 11 s on 16 vCPUs (AMD EPYC).", "r²SCAN single point with density of states (8 atoms, 100 k-points, 800-point k-mesh for the density of states): 18 s on 4 vCPUs (AMD EPYC).", "r²SCAN+SOC single point with density of states (8 atoms, 100 k-points, 800-point k-mesh for the density of states): 21 s on 16 vCPUs (AMD EPYC).", "Together these used 19 vCPU-minutes."]}}